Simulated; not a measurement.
{"formula": "Tb6FeBi2", "space_group": "P-62m", "property": "Bader charges", "method": {"name": "r²SCAN+rVV10, with Bader's analysis of the density", "program": "our DFT code", "known_error": "In our tests on ten compounds of lanthanides with 4f in the core, our DFT code's charge on the lanthanide was 0.03 to 0.08 e higher than VASP's, and no other element's differed by more."}, "notes": ["Sites are numbered by element in the order of the structure's list, and are given only where an element's atoms differ by 0.05 e or more.", "A Bader charge is not an oxidation state: in a salt it's usually smaller, and in an alloy it also counts how the atoms share the space.", "Our own script averages the atoms' charges, and gives any maximum of the density on a bond between two like atoms of a non-metal or metalloid to those atoms.", "Electrons between the atoms, as in an electride, count as an atom's unless the density has a maximum there.", "The values leave out spin–orbit coupling.", "The remaining notes are on the crystal's structure and ground state.", "Tb is calculated as trivalent, with its 4f electrons held in the core, so their moment and levels are left out. Its PAW file is pslibrary's, regenerated with an added f projector that was set by agreement with VASP.", "r²SCAN puts the magnetic metals Cr, Fe and Co too low in energy beside many of their compounds, so one that has been made can seem unstable, most of all where that element is among its competing phases.", "r²SCAN+rVV10 can give a metal moments that are too large, or that the real one lacks, and can choose the wrong order."], "caution": "The crystal's structure or ground state is in some doubt; see the notes after the results.", "structure": {"cell": {"a": 8.334, "c": 4.172}, "sites": [["Tb", "3f", 0.4, 0, 0], ["Tb", "3g", 0.7654, 0, 0.5], ["Fe", "1a", 0, 0, 0], ["Bi", "2d", "1/3", "2/3", 0.5]], "relaxed_in": "r²SCAN+rVV10", "starting_structure": "a calculated one from the Materials Project"}, "values": {"mean_charges_e": {"Tb": 1.02, "Fe": -2.37, "Bi": -1.89}, "charges_of_unlike_sites_e": {"Tb1": 1.15, "Tb2": 0.9}, "mean_basin_volumes_Å3": {"Tb": 22.8, "Fe": 32.0, "Bi": 41.1}}, "ground_state": {"method": "r²SCAN+rVV10", "program": "our DFT code", "energy_above_hull_meV_per_atom": 19, "magnetic_order_without_4f_moments": "antiferromagnetic", "kind_of_order_is_decided_in_this_method": false}, "notes_on_the_results": {"notes": ["The remaining notes are on the crystal's structure and ground state.", "The magnetic order is undecided, since the lowest states are too close to rank with confidence.", "In its magnetic order, a distortion shifts atoms by up to 0.07 Å, which is averaged out in the structure that is given.", "Its lanthanide's own metal may have a lower magnetic order or stacking than we have counted, which could raise the energy above the hull slightly."]}, "run_times": {"this_property": ["Our DFT code, r²SCAN+rVV10 single point with Bader charges (36 atoms, 144 k-points, spin-polarised): 18 min on 16 vCPUs (AMD EPYC)."]}}